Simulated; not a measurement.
{"formula": "Ca2BiGaO6", "space_group": "P2_1/c", "property": "lattice thermal conductivity", "of": {"temperature_K": 300}, "method": {"name": "the phonons' Boltzmann equation with three-phonon, four-phonon and isotope scattering, and wave-like tunnelling between branches, on forces from r²SCAN", "program": "The DFT code, phono3py 4.13 and FourPhonon 1.3, with our own scripts for the force constants", "known_error": "In our test of r²SCAN near 300 K on 44 crystals that are bonded in three dimensions, it lay typically 13% above single crystals' measured values and 50% above polycrystals', and one in ten was off by a factor of 2."}, "notes": ["The crystal is taken as perfectly ordered, and any mixing of its elements on one kind of site, as in a solid solution, would usually lower the conductivity, and greatly if their masses differ widely.", "The conductivity is a mean over directions, for the perfect lattice as it is at 0 K, whether or not that survives to this temperature.", "The force constants were fitted to the forces in 70 randomly displaced supercells, with Born charges found by perturbation theory with r²SCAN.", "The strongest bonds set the cubic forces' share, which says little of a loosely held atom.", "The carriers' medians are weighted by the heat that each mode carries, and that of the free path needn't be the product of the other two. These medians follow whichever modes still carry the heat, so more scattering can raise them.", "Branches are counted from the lowest at each wavevector.", "The phonons' mesh has 315 wavevectors, and a listed mode's share of the heat is that of all its equivalent wavevectors together. The modes nearest Γ also stand for the longer waves that the mesh misses, so their shares, and those of the lowest frequencies, depend on the mesh.", "Tunnelling between branches is in the conductivity, and is left out of the shares of the heat and of the medians.", "An element's sites are numbered in the order in which the structure lists them.", "Wavevectors q are in the reciprocal axes of the conventional cell.", "The vibrations are calculated without spin–orbit coupling, which can shift them with such heavy atoms.", "The remaining notes are on the crystal's structure and ground state.", "The gap in r²SCAN is typically 20 to 30% too narrow, by our tests."], "structure": {"cell": {"a": 5.487, "b": 5.65, "c": 9.539, "beta": 124.71}, "sites": [["Ca", "4e", 0.2663, 0.0554, 0.7512], ["Bi", "2a", 0, 0, 0], ["Ga", "2d", 0.5, 0, 0.5], ["O", "4e", 0.1553, 0.0369, 0.2575], ["O", "4e", 0.2585, 0.6955, 0.0529], ["O", "4e", 0.3626, 0.2083, 0.0536]], "relaxed_in": "r²SCAN", "starting_structure": "a calculated one from the Alexandria database"}, "values": {"conductivity_W_per_m_K": 3.9, "conductivity_by_axis_W_per_m_K": {"a": 3.8, "b": 3.8, "c": 3.9}, "principal_conductivities_W_per_m_K": [3.7, 3.8, 4.2], "isotopically_pure_conductivity_W_per_m_K": 3.9, "conductivity_in_100_nm_grains_W_per_m_K": 3.0, "conductivity_by_axis_within_one_100_nm_grain_W_per_m_K": {"a": 2.8, "b": 2.9, "c": 2.9}, "frequency_below_which_heat_is_carried_in_100_nm_grains_cm-1": {"50%": 77, "90%": 279}, "percent_of_heat_by_the_lowest_three_branches_in_100_nm_grains": 60, "lattice_thermal_diffusivity_mm2_per_s": 1.4, "isochoric_heat_capacity_MJ_per_m3_K": 2.75, "heat_carriers": {"median_free_path_nm": 27, "median_speed_km_per_s": 3.2, "median_lifetime_ps": 6.7, "percent_of_heat_capacity_that_carries_half_the_heat": 0.53}, "frequency_below_which_heat_is_carried_cm-1": {"50%": 65, "90%": 235}, "percent_of_heat_by_frequency_cm-1": {"0 to 50": 28, "50 to 100": 45, "100 to 150": 10, "150 to 200": 4, "200 to 250": 3, "250 to 300": 3, "300 to 350": 2, "over 350": 4}, "percent_of_heat_by_branch": {"1": 20, "2": 23, "3": 27, "4": 3, "5": 4, "6": 2, "7 to 60": 20}, "modes_that_carry_the_most_heat": [{"branch": 3, "at": "q = (0, 1/7, 0)", "equivalent_wavevectors": 2, "frequency_cm-1": 54, "speed_km_per_s": 6.2, "lifetime_ps": 19, "percent_of_heat": 4.7}, {"branch": 3, "at": "q = (1/9, 0, 0)", "equivalent_wavevectors": 2, "frequency_cm-1": 50, "speed_km_per_s": 5.9, "lifetime_ps": 24, "percent_of_heat": 4.7}, {"branch": 3, "at": "q = (1/9, 0, −1/5)", "equivalent_wavevectors": 2, "frequency_cm-1": 48, "speed_km_per_s": 5.9, "lifetime_ps": 17, "percent_of_heat": 3.1}, {"branch": 3, "at": "q = (0, 1/7, 1/5)", "equivalent_wavevectors": 4, "frequency_cm-1": 77, "speed_km_per_s": 5.8, "lifetime_ps": 8.9, "percent_of_heat": 3.0}, {"branch": 3, "at": "q = (0, 0, 1/5)", "equivalent_wavevectors": 2, "frequency_cm-1": 53, "speed_km_per_s": 6.1, "lifetime_ps": 14, "percent_of_heat": 2.9}, {"branch": 2, "at": "q = (1/9, 0, −1/5)", "equivalent_wavevectors": 2, "frequency_cm-1": 27, "speed_km_per_s": 3.4, "lifetime_ps": 44, "percent_of_heat": 2.8}, {"branch": 3, "at": "q = (1/9, 1/7, −1/5)", "equivalent_wavevectors": 4, "frequency_cm-1": 70, "speed_km_per_s": 5.6, "lifetime_ps": 6.7, "percent_of_heat": 2.2}, {"branch": 3, "at": "q = (1/9, 1/7, 0)", "equivalent_wavevectors": 4, "frequency_cm-1": 74, "speed_km_per_s": 5.8, "lifetime_ps": 6.1, "percent_of_heat": 2.1}], "heat_capacity_weighted_anharmonic_linewidth_percent_of_frequency": 2.9, "cubic_forces_at_classical_thermal_displacements_percent_of_harmonic": 17, "four_phonon_percent_of_heat_carrying_phonons_scattering": 10, "tunnelling_percent_of_conductivity": 14}, "ground_state": {"method": "r²SCAN", "program": "dft", "energy_above_hull_meV_per_atom": 8, "magnetic_order": "none"}, "notes_on_the_results": {"notes": ["The direction of the lowest principal value lies 21° from a.", "The conductivity would be 11% higher without four-phonon scattering, and unchanged in the relaxation-time approximation.", "Our own correction for the longest sound waves, which phono3py's mesh samples poorly, gives 16% of the conductivity.", "The grains' walls are taken to scatter every phonon. The conductivity in grains includes 0.56 W/(m K) of tunnelling, which was calculated again with the walls' scattering added to the modes' widths. The values by axis within one grain include tunnelling.", "Tunnelling isn't calculated again for the mean values without four-phonon scattering and with one isotope of each element, but is held at 0.56 W/(m K).", "By the fitted force constants, the lowest optical mode at Γ is 87 cm⁻¹, moving the atoms mostly along a, with 59% of its kinetic energy on Bi, 21% on O (11% on O3) and 13% on Ca; and the lowest mode of the waves that double the cell, at q = (0, 0, 1/2), is 65 cm⁻¹, moving the atoms mostly along a, with 54% of its kinetic energy on Bi, 20% on O, 15% on Ca and 12% on Ga. A mode can be low because its atoms are heavy, so these shares needn't show which atom is held most loosely.", "A separate calculation of its harmonic spectrum, by frozen waves, found no imaginary mode at its own wavevectors."]}, "run_times": {"this_property": ["Drawing of randomly displaced supercells: 3 s on 4 vCPUs (AMD EPYC).", "r²SCAN single point, 74 runs: from 9 s (60 atoms, 12 k-points) to 59 s (80 atoms, 12 k-points) on 16 vCPUs, summing to 32 min.", "r²SCAN DFPT permittivity and Born charges with their ground state (20 atoms, 75 k-points, further k-points of its own for the field's response): 60 s on 16 vCPUs (Intel Xeon).", "phono3py and FourPhonon, phonon Boltzmann transport with three-phonon scattering and randomly sampled four-phonon processes, after a fit of force constants to given forces (20 atoms, 315 three-phonon q-points): 6.9 min on 16 vCPUs (AMD EPYC).", "Together these used 11 vCPU-hours."]}}